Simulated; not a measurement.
{"formula": "Ag2MgGeS4", "space_group": "I-4", "property": "point defect", "of": {"defect": "Mg on Ge's site"}, "method": {"name": "r²SCAN supercell at one k-point, searched from several starting structures in PBEsol, corrected for its size, and set against HSE06's band edges", "program": "VASP 6.6.1, with our DFT code for the band edges and the permittivity, and pydefect 0.10.1 for the correction", "known_error": "This sort of defect wasn't checked systematically, but donors' levels deeper than 0.1 eV were 0.4 eV from measured ones on average, and anion vacancies' 0.6 eV; formation energies were 0.5 eV off for Schottky and Frenkel pairs, nearly all in halides, and a like calculation of neutral oxygen vacancies was 0.8 eV off."}, "notes": ["Charges from +4 to −2 were calculated, in a supercell of 48 atoms whose images lie 10.6 Å apart. There, at one mean-value k-point, away from Γ, VASP relaxed 21 defect structures with PBEsol, and then, with r²SCAN, the best at each charge that the defect held. A relaxation stops, often at its first step in the second functional, once it is predicted to gain under 4 meV more in the first or 8 meV in the second, and that gain is counted. One that runs out of steps may have up to 50 meV left. The size correction (after Kumagai and Oba) uses a static permittivity of 7.9 to 8.3 by axis.", "Each charge's spin was chosen at a k-point that splits degenerate levels, and in PBEsol unless another came close there, so a higher one may be the true one. Only the nearest neighbours are listed, so longer bonds may be left out. HSE06 often makes so wide a gap too narrow, by a few tenths of an eV or, in the widest, by over 2 eV, so levels may lie further from one edge or both than is given, and one just inside the true gap may be missed. The edges' error also passes into the formation energies of charged states, and of those with a shallow or localised carrier.", "The remaining notes are on the crystal's structure and ground state.", "r²SCAN puts Cu's and Ag's filled d levels too high, so such a compound's gap is typically 0.6 to 1.1 eV too narrow, and can close."], "caution": "Some of these results are doubtful; see the notes after them.", "structure": {"cell": {"a": 5.754, "c": 10.812}, "sites": [["Ag", "2a", 0, 0, 0], ["Ag", "2c", 0, 0.5, 0.25], ["Mg", "2b", 0, 0, 0.5], ["Ge", "2d", 0, 0.5, 0.75], ["S", "8g", 0.217, 0.2689, 0.6314]], "relaxed_in": "r²SCAN", "starting_structure": "a calculated one, made by putting other elements into a structure from the Materials Project or the Crystallography Open Database and relaxing it with the learned potential PET-OMat"}, "values": {"host_band_gap_eV": 2.43, "stable_charges": null, "transition_levels": [{"charges": "0/-1", "above_valence_band_eV": null, "below_conduction_band_eV": null}, {"charges": "-1/-2", "above_valence_band_eV": null, "below_conduction_band_eV": null}], "formation_energy_with_fermi_level_at_valence_band_top_eV": {"0": null, "-1": null, "-2": 4.42}, "formation_energy_with_fermi_level_in_mid_gap_eV": null, "growth_for_these_energies": {"favours_the_defect": "most", "chemical_potentials_from_elements_at_0_K_eV": {"Mg": -3.45, "Ge": -1.27}, "in_equilibrium_with": ["elemental S", "solid Ag₁₀Ge₃S₁₁ (structure by analogy)", "solid Ag₈GeS₆ from the Materials Project", "solid Mg₂GeS₄ from the Materials Project"]}, "opposite_growth": {"chemical_potentials_from_elements_at_0_K_eV": {"Mg": -2.93, "Ge": -0.22}, "in_equilibrium_with": ["elemental Ag", "solid Ag₁₀Ge₃S₁₁ (structure by analogy)", "solid Ag₈GeS₆ from the Materials Project", "solid Mg₂GeS₄ from the Materials Project"], "adds_to_formation_energy_eV": 0.53}, "unpaired_electrons": {"0": null, "-1": 1, "-2": 0}}, "ground_state": {"method": "r²SCAN", "program": "our DFT code", "energy_above_hull_meV_per_atom": 3, "magnetic_order": "none"}, "notes_on_the_results": {"notes": ["Aligned by the mean electrostatic potential, HSE06's valence-band top lies 0.50 eV below r²SCAN's, and its conduction-band bottom 0.19 eV above r²SCAN's, whose gap is 1.73 eV with the supercell's settings. Unless it is said below, a deep level stays put while those edges move, so its depth changes by that edge's shift.", "It isn't known whether the defect can turn positive.", "At a charge of −2, it has 4 S at 2.39 Å, where Ge had 4 S at 2.23 Å. At a charge of −1, with one unpaired electron, it has 4 S at 2.40 Å, where Ge had 4 S at 2.23 Å. At a charge of 0, with two unpaired electrons, it has 4 S at 2.41 Å, where Ge had 4 S at 2.23 Å.", "These energies put the crystal 3 meV per atom above its competing phases of other formulas, which is within the functional's error, so it is taken as level with them, which narrows the chemical potentials' range or fixes them.", "The following capture's numbers are only for information, and aren't settled, since the energy of one of its two charges isn't. At a charge of −2 the defect can capture a hole from the valence-band top, which frees 1.36 eV. The atoms then move, by 1.6 amu^½ Å in mass-weighted distance, and give 0.14 eV to phonons, so the emission peaks at 1.22 eV. Of that relaxation, 0.09 eV is the correction for the cell's size, mostly for the ions' polarisation beyond it. The motion and its forces are only those within the cell. They relax too little within the cell for the phonons' energy to be told from noise, but by a classical estimate the band is 0.20 eV wide at half its height at 300 K. As it came, that energy is 30 meV, for a Huang–Rhys factor of 4.6, which is only for information. The two states' parabolas cross 2.7 eV up, which is the classical barrier to capture without light. Any error in HSE06's gap passes into these energies. With so little relaxation the barrier can't be told from noise either. In our tests in GaN, this method's emission peaks were 0.15 to 0.9 eV too low.", "This method gives each carrier all of its band edge's move from r²SCAN to HSE06, or none of it, though a carrier may really take a part. Carriers that several atoms near the defect share are given none, which may leave the calculated state too low at a charge of +2, +1, 0 and −1. Carriers in a wide orbital are given all of it, which raises the calculated state by 1.5 eV at a charge of +3 and 0.5 eV at +2, and may be too much. So the energy at a charge of +3, +2, +1, 0 or −1 turns on that, and isn't settled. That leaves the list of stable charges and the levels (0/−1) and (−1/−2) unsettled.", "These further numbers aren't settled. At a charge of −1 the search for a trapped hole found one that is bound by 1.28 eV, but only 19% of it lies on its leading atom. The distortion that traps the hole costs 0.14 eV, so that its light would peak at 1.00 eV.", "These numbers aren't settled, and are only for information. In mid-gap the formation energy came out at 1.84 eV.", "With the Fermi level near enough to the conduction-band bottom its energy is below zero, so it would form until it had pushed the Fermi level back.", "With two or more holes, this defect may have a lower structure than the search found, since the atoms around it can then bond or move in more ways than were tried. So the values that this is likeliest to change aren't given, and the others are for the structures that were found."]}, "run_times": {"this_property": ["Our DFT code, r²SCAN single point (8 atoms, 4×4×4 k-mesh): 7 s on 4 vCPUs (AMD EPYC).", "Our DFT code, HSE06 single point with band energies (8 atoms, 4×4×4 k-mesh, bands at 1 k-point): 36 s on 16 vCPUs (AMD EPYC).", "Our DFT code, r²SCAN single point with band energies (8 atoms, 5×5×5 k-mesh, bands at 4 k-points): 7 s on 4 vCPUs (AMD EPYC).", "Our DFT code, r²SCAN DFPT Γ-point phonons, permittivity and Born charges with their ground state (8 atoms, 75 k-points, further k-points of its own for the field's response): 33 s on 16 vCPUs (AMD EPYC).", "pydefect, finite-size charge corrections, 32 runs: 2 to 4 s each on 4 vCPUs (Intel Xeon), summing to 73 s.", "Its runs, timed or not, include those on the perfect crystal, and any on an element, but not those behind its hull of competing phases."]}}